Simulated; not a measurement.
{"fragment": "AlH(CH3)", "formula": "AlCH4", "covered_by": "CO*, 8 in the cell, or 8.5 a nm²", "face": "NiAl(110)", "about": "Part of a network of reactions for the thermal atomic layer deposition of NiAl on itself. The slab was cut from the crystal at rev-vdW-DF2's lattice (a = 2.881 Å), and is 6.2 Å thick, with its lowest 50% of atoms held and Al and Ni outermost. In rev-vdW-DF2 it had the lowest surface energy of 8 endings of 5 low-index faces that aren't polar, each in its smallest cell, at chemical potentials midway between those of the film's equilibria with its two neighbouring solids. In rev-vdW-DF2's tests of this slab with Cl, CO and an adatom, a finer k-mesh than the energies' moved an energy of adsorption by up to 0.02 eV (1.2%), a wider cell (where the site was the same) by 0.01 eV (1.1%), and more held layers by 0.04 eV (2.9%), where the percentages are of those energies' mean size.", "method": "Plane-wave PAW DFT in our DFT code. rev-vdW-DF2 made the structures and vibrations, from starts that learned potentials proposed, and r²SCAN+rVV10, optB88-vdW and RPBE are single points on those structures. optB88-vdW is close kin to rev-vdW-DF2, so their agreement shows little. RPBE has no dispersion, so it binds large fragments too weakly, to the slab and to each other. A star marks what is adsorbed. Energies are electronic, with no zero-point energy unless they say so. PET-MAD ran with D3 dispersion. The slab is Al32Ni32, with its lowest 32 atoms held, in a cell of 0.94 nm² by 25 Å, with a dipole correction. Its k-mesh is 2×2 shifted for structures and 3×3 for energies, which are extrapolated from a Gaussian smearing of 0.2 eV. Each energy had a search for lower electronic states. rev-vdW-DF2's also tested for a magnet, and the other methods have spin only where it found one. In a bond or a structure the slab's atoms are marked (s) and the layer's (l), and z is from the slab's highest atom under the layer alone. Atoms count as bonded within 1.22 times the sum of their covalent radii plus 0.1 Å, and hollows of different stacking aren't told apart. Wavenumbers are with the slab held still, so by the reduced mass the stretch of a bond to one of its atoms is too low, by up to about half where that atom is much the lighter. The layer is held still too, so the stretch of a heavy atom's bond to one of its light atoms can be several times too low. The layer's copies are spectators, and whatever the equation names is added to them. Every structure has that same count, which stay whole on the slab but are arranged anew, and its energy is taken against the layer alone, as its own search arranged it, which needn't be the lowest way. What is added can squeeze the spectators into the rest of a small cell, which can cost more than on a wide face at this coverage. Only a metal atom that is added, bare or in a complex, may bond to spectators, and not if one of its ligands is their like. Any other bond to one counts as another species, and so as another step. Whether such a layer would form, or last at a process's temperature, isn't tested here.", "the_layer_alone_in_rev-vdW-DF2": {"copies_by_their_bonds": {"C to 1 Ni": 8}}, "known_errors": ["Against 9 binding energies of H, O and small molecules on Ru, Rh and Ir, derived from measurements, the mean absolute error was 0.33 eV (29% of the mean size) in rev-vdW-DF2, 0.49 (43%) in r²SCAN+rVV10, 0.33 (29%) in optB88-vdW and 0.29 (25%) in RPBE. In rev-vdW-DF2, all of them were too strong. RPBE's error is mostly that of NH₃ and two alkanes, which it binds too weakly or not at all. In rev-vdW-DF2, 7 differences between them of over 0.2 eV (0.61 on average) were 25% off, and 100% had the right sign. So rev-vdW-DF2 missed our pass mark (0.2 eV and 25%, with differences under 50% off and 85% right in sign). Trends between faces are barely tested. No measured case had a halogen, a precursor or a large ligand, or was on Mo or a compound.", "In all 26 whole reactions that were checked against tabulated enthalpies (of metal halides, carbonyls and RuO₄), all four methods put the way from the gaseous precursor to the film too far uphill, by a mean 1.6 to 1.9 eV a molecule (47% to 57% of the mean size). Their spread doesn't show this error, and how it's shared among the steps is unknown.", "That check is of clean faces. Among spectators only two values were checked, water's binding among O on Ru and CO's barrier to burning among O on Rh (with 0.44 of a layer, against the measured 0.5), and the mean absolute error was 0.18 eV (20% of the mean size) in rev-vdW-DF2, 0.33 (37%) in r²SCAN+rVV10, 0.18 (21%) in optB88-vdW and 0.27 (30%) in RPBE. These are too few for a pass.", "A lower arrangement may exist. A fragment that is no step's reactant has seldom had such a start.", "Of 161 random states and tops on covered faces, a search twice as long from another seed found one lower by over 0.1 eV for 29 (18%), by 1.12 eV at most, and only a higher one for 25. It found one for 1 of the 2 that had none.", "In 14 random cases with no spin in the narrower cells, VASP's r²SCAN+rVV10 gave the saddles' heights over their two ends within 0.008 eV of this program's on average (1.0% of their mean size), and 0.04 eV at worst."], "search": "The learned potential PET-MAD relaxed 72 starts, and then 48 changes to the lowest. Some were set aside, as it broke up (4 starts). Another learned potential relaxed the lowest again. DFT relaxed 5 of the proposed structures.", "reaction": "Al(solid) + CH4(g) → AlH(CH3)*", "its_energy_eV": {"covered": {"rev-vdW-DF2": 0.12, "r²SCAN+rVV10": 0.22, "optB88-vdW": -0.13, "RPBE": 1.18, "range": "1.31 eV, 318% of their mean size (0.35 eV without RPBE)", "signs": "differ"}, "clean": {"rev-vdW-DF2": -0.49, "r²SCAN+rVV10": -0.67, "optB88-vdW": -0.54, "RPBE": -0.11}}, "rise_from_the_clean_face_eV": {"rev-vdW-DF2": 0.61, "r²SCAN+rVV10": 0.89, "optB88-vdW": 0.41, "RPBE": 1.29, "range": "0.88 eV, 110% of their mean size (0.48 eV without RPBE)", "signs": "agree"}, "in_rev-vdW-DF2": {"bonded": "H to 1 Ni; Al to a spectator's O (×2)", "bonded_on_the_clean_face": "Al to 2 Al and 2 Ni; H to 1 Ni", "bonds_to_the_slab_Å": {"H6–Ni(s)": [1.67]}, "own_bonds_Å": {"Al1–C2": 1.93, "C2–H3": 1.1, "C2–H4": 1.1, "C2–H5": 1.1, "Al1–H6": 1.74}, "bader_charge_e": 1.09, "bader_charges_e": {"Al1": 2.35, "C2": -0.74, "H3": 0.02, "H4": 0.02, "H5": 0.02, "H6": -0.58}, "work_function_eV": {"the_layer_alone": 5.56, "with_it": 5.21}, "wavenumbers_cm-1": "76 81 96 207 319 353 471 650 672 678 835 1191 1398 1400 1530 2945 3018 3021", "to_the_nearest_spectators_Å": ["Al1–O(l) 1.83", "Al1–O(l) 1.83", "H6–C(l) 3.02"], "structure_Å": "Al1 0.00 0.00 2.92; C2 0.44 0.63 4.70; H3 0.04 1.64 4.87; H4 0.02 -0.04 5.47; H5 1.53 0.67 4.84; H6 0.65 0.93 1.60; Ni(s) 0.79 1.12 -0.05; O(l) 0.44 -1.71 2.45; O(l) -1.76 -0.15 2.45; C(l) 2.40 3.39 1.74"}, "notes": ["AlH(CH3)* is bound differently on the clean face (Al to 2 Al and 2 Ni; H to 1 Ni), so the two faces' values are of unlike states."], "run_times": ["a search for a fragment's layers with the learned potential PET-MAD (104 atoms): 2,151 s on 16 vCPUs (AMD EPYC).", "anneals by molecular dynamics, and relaxations with a learned potential, and not DFT (80 atoms): 96 s on one shared H100.", "relaxations with a learned potential, and not DFT, 2 runs (80 to 86 atoms): 1 to 3 s each on one shared H100.", "rev-vdW-DF2 relaxation of a slab in our DFT code, 10 runs (80 to 86 atoms): 92 to 548 s each on 16 vCPUs (AMD EPYC, Intel Xeon).", "rev-vdW-DF2 single point on a slab in our DFT code, with a search for lower electronic states, 4 runs (80 to 86 atoms): 23 to 725 s each on 16 vCPUs (AMD EPYC, Intel Xeon).", "a search for a fragment's poses with the learned potential PET-MAD (70 atoms): 159 s on 16 vCPUs (AMD EPYC).", "a search for a fragment's poses among spectators with the learned potential PET-MAD (86 atoms): 327 s on 16 vCPUs (Intel Xeon).", "r²SCAN+rVV10 single point on a slab in our DFT code, with a search for lower electronic states, 2 runs (80 to 86 atoms): 128 to 148 s each on 16 vCPUs (AMD EPYC, Intel Xeon).", "optB88-vdW single point on a slab in our DFT code, with a search for lower electronic states, 2 runs (80 to 86 atoms): 31 to 155 s each on 16 vCPUs (AMD EPYC, Intel Xeon).", "RPBE single point on a slab in our DFT code, with a search for lower electronic states, 2 runs (80 to 86 atoms): 28 to 49 s each on 16 vCPUs (AMD EPYC, Intel Xeon).", "rev-vdW-DF2 force constants of an adsorbate by finite differences in our DFT code (86 atoms): 482 s on 16 vCPUs (AMD EPYC)."]}